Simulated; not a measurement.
{"formula": "TiIrGe", "space_group": "Pnma", "property": "surface energy and work function", "of": {"face": "(0 0 1)", "termination": "Ti, with Ge at 0.49 Å beneath it as cut"}, "method": {"name": "r²SCAN on a slab", "program": "dft", "known_error": "In our r²SCAN tests, work functions were 0.2 eV too low on average and up to 0.7 (37 faces of 16 crystals), and five elements' mean surface energies within 21% of measurement; compounds' are untested."}, "notes": ["The surface stress is rough: in our test on one face of a metal, it went from 0.8 to 1.9 N/m with the mesh and the thickness.", "The cut breaks 24.2 Ti–Ir (2.86 to 2.93 Å), 16.1 Ti–Ge (2.77 Å), 8.1 Ir–Ge (2.43 Å) and 8.1 Ti–Ti (3.28 Å) bonds per nm², for the two new faces together.", "The slab is bare and stoichiometric. A learned potential (PET-OMat) chose its cut and starting positions, from which r²SCAN relaxed it. A reconstruction may have been missed, and no other thickness was tried.", "The values leave out spin–orbit coupling."], "structure": {"cell": {"a": 6.295, "b": 3.943, "c": 7.363}, "sites": [["Ti", "4c", 0.0273, 0.25, 0.188], ["Ir", "4c", 0.1535, 0.25, 0.5612], ["Ge", "4c", 0.2598, 0.25, 0.8791]], "relaxed_in": "r²SCAN", "starting_structure": "a calculated one from the Materials Project", "slab": {"atoms": 24, "thickness_A": 14.7, "surface_cell": {"a": 3.94, "b": 6.29, "gamma": 90.0}}}, "values": {"surface_energy_J_per_m2": 2.21, "work_function_eV": 4.24, "tensile_surface_stress_averaged_over_directions_N_per_m": 4.8, "outer_atoms_move_out_from_slab_middle_A": {"Ti": -0.18}}, "ground_state": {"method": "r²SCAN", "program": "dft", "energy_above_hull_meV_per_atom": 0, "magnetic_order": "none"}, "run_times": {"this_property": ["The learned potential PET-OMat, first guess at the structure, which DFT may not use (12 atoms): 8 s on 4 vCPUs (Intel Xeon).", "The learned potential PET-OMat, screening and relaxations of candidate slabs, 4 runs (at most 112 atoms): from 57 s (1 face) to 4.0 min (13 faces) on 16 vCPUs, summing to 7.3 min.", "r²SCAN relaxation in a fixed cell (24 atoms, 50 k-points, cell with vacuum, 7 steps): 81 s on 4 vCPUs (Intel Xeon 6975P-C).", "r²SCAN relaxation in a fixed cell (36 atoms, 40 k-points, cell with vacuum, 8 steps): 81 s on 16 vCPUs (AMD EPYC).", "r²SCAN single point (24 atoms, 112 k-points, cell with vacuum): 40 s on 16 vCPUs (AMD EPYC).", "r²SCAN single point, 3 runs: from 60 s (12 atoms, 1,176 k-points) to 5.0 min (36 atoms, 84 k-points, cell with vacuum) on 4 vCPUs (Intel Xeon), summing to 7.6 min.", "r²SCAN relaxation in a fixed cell (24 atoms, 60 k-points, cell with vacuum, 8 steps): 59 s on 16 vCPUs (AMD EPYC).", "r²SCAN single point, 2 runs: 17 s (12 atoms, 1,134 k-points) and 36 s (24 atoms, 126 k-points, cell with vacuum) on 16 vCPUs (AMD EPYC).", "Together these used 3.6 vCPU-hours.", "These runs were for 3 cuts of its faces together."]}}